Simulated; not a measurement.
{"title": "The residual resistivity of Ta (bcc) with Pd on sites of Ta, 12.0 for each 100 of all its sites", "composition, at.%": {"Ta": 88.0, "Pd": 12.0}, "the perfect crystal": "Ta (bcc), Im-3m (229)", "series": ["The residual resistivity of Ta (bcc) with Pd on sites of Ta", "The residual resistivity of Ta (bcc) with defects, about 12 for each 100 of all the crystal's sites", "The residual resistivity of metals with Pd on sites of the host, about 12 for each 100 of all the crystal's sites"], "method": "The Kubo–Greenwood formula, summed by our own script on the levels and velocities of plane-wave PAW DFT in VASP 6.6.1, in r²SCAN, PBEsol and LDA, all on structures that PBEsol relaxed at 400 eV on 2×2×2 k-points. Each method has one self-consistent run on each cell, on 8 other inequivalent k-points, at 400 eV, with a Gaussian smearing of 0.1 eV and the PBE PAW datasets Pd and Ta. These cells have no spin, since PBEsol, begun with parallel moments, had kept none over 0.15 μB by the end of its relaxation, though its iterations can lose weak ones. A periodic cell conducts perfectly by itself, so each one's conductivity, as a mean over directions, was summed with an added scattering rate η of 0.1 to 0.5 eV (a Lorentzian's half width), and fitted to 1/(ρ + aη) + cη. The result is the cells' mean ρ, and the extrapolation is our own. The atoms are at rest, so it leaves out phonons, as well as grain boundaries, surfaces, spin–orbit coupling and localisation beyond the cell.", "structures found by": "Three supercells of different shapes each had 200 Ta sites. In each, 24 random Ta atoms were replaced by Pd. Each cell was shaken and relaxed on the learned potential PET-MAD, and PBEsol then relaxed its atoms and its cell. The disorder is frozen in, and wasn't annealed. We didn't calculate whether the crystal would hold so much, or would hold it in this form, so a real film may instead have other defects, clusters or a second phase.", "our tests": "We compared about 680 of our results with about 3 defects for each 100 sites, in PBEsol, with the dilute limit by another method and program, which they needn't match exactly. In hosts with ample carriers, about 530 defects with no spin gave a median of 0.99 times that limit, with four fifths between 0.78 and 1.22 times, and all between 0.3 and 2.5. Another 70 weak scatterers, whose limit is under 5 µΩ·cm, gave 0.8 to 2.3 times, and 34 that were run with spin 0.2 to 1.9. In semimetals and other hosts with few carriers, 46 gave 0.1 to 3.3 times. That leaves out the cases that we call unresolved and ten whose guests lay in another place, and no larger amount was compared. The functionals share these errors, so their spread is no bound on them.", "lab check": "This method narrowly passed its lab check on crystals. r²SCAN (or PBEsol, for three with moments) was off by a factor of 1.32 on average, where our limit for passing is 1.35, against the measured residual resistivities of 21 crystals with 2 to 26% of vacancies or solutes. It gave 0.6 to 1.3 times the measured value, but 3.5 times for one nitride whose perfect crystal is unstable. It put in the right order all ten pairs that differ only in amount, and whose measured values differ by over 20%. None had interstitials or exchanged atoms, and none was of NiAl, TiN, Ru, Mo, Rh or Ir.", "results": {"r²SCAN": {"the residual resistivity, in µΩ·cm": 51.3, "the same from each cell alone, µΩ·cm": [51.6, 53.0, 49.3], "the same from η of 0.2 to 0.6 eV, µΩ·cm": 52.0, "the same for the perfect crystal, which should give zero, µΩ·cm": 0.0, "states at the Fermi level, per eV and atom": 0.88, "the perfect crystal's states there": 1.2}, "PBEsol": {"the residual resistivity, in µΩ·cm": 48.7, "the same from each cell alone, µΩ·cm": [48.5, 50.6, 47.0], "the same from η of 0.2 to 0.6 eV, µΩ·cm": 49.5, "the same for the perfect crystal, which should give zero, µΩ·cm": 0.0, "states at the Fermi level, per eV and atom": 0.94, "the perfect crystal's states there": 1.3}, "LDA": {"the residual resistivity, in µΩ·cm": 46.8, "the same from each cell alone, µΩ·cm": [46.7, 48.6, 45.2], "the same from η of 0.2 to 0.6 eV, µΩ·cm": 47.7, "the same for the perfect crystal, which should give zero, µΩ·cm": 0.0, "states at the Fermi level, per eV and atom": 0.94, "the perfect crystal's states there": 1.3}}, "the methods' range, as % of their mean": 9, "the resistivity over the number of defects for each 100 of all the sites, µΩ·cm": {"r²SCAN": 4.3, "PBEsol": 4.1, "LDA": 3.9}, "each element's rough share of the states at the Fermi level within the atoms' spheres, in r²SCAN, %": {"Ta": 93, "Pd": 7}, "the relaxed cells, in PBEsol": {"density, g/cm³": 16.7, "the perfect crystal's density, g/cm³": 17.1, "swelling over the perfect crystal with as many sites, % by volume (unsure by 0.5 points or more)": -2.4, "the largest principal strain of any cell against the perfect crystal, at equal volumes, % (unsure by up to 2 points)": 0.6, "rms move of the atoms from their sites, Å": 0.05, "shortest and typical distance from an atom of the first element to the nearest of the second, Å": {"Pd–Pd": [2.79, 3.12], "Pd–Ta": [2.71, 2.76], "Ta–Ta": [2.73, 2.78]}}, "the first cell": {"vectors, Å": [[-3.232, -6.469, -13.066], [3.226, -12.934, 6.533], [-14.576, -1.626, 4.912]], "atoms, Å": [["Pd", -1.57, -14.58, -8.2], ["Pd", -12.97, -12.94, -6.44], ["Pd", -12.96, -19.39, 0.13], ["Pd", -9.71, -16.15, -3.14], ["Pd", -14.52, -14.54, -1.65], ["Pd", -9.72, -9.67, -6.54], ["Pd", -1.66, -8.13, -8.19], ["Pd", -0.01, -12.91, -3.27], ["Pd", -6.5, -16.2, 3.28], ["Pd", 0.01, -12.92, 0.06], ["Pd", -14.57, -8.07, -1.66], ["Pd", -12.95, -9.78, -0.09], ["Pd", -3.22, -6.49, -3.35], ["Pd", -3.23, -12.92, 3.29], ["Pd", -13.0, -9.7, 3.39], ["Pd", -11.29, -11.33, 4.96], ["Pd", -3.22, -6.48, 0.09], ["Pd", -6.5, -13.03, 6.55], ["Pd", -9.81, -6.46, 3.17], ["Pd", -6.44, -6.47, 3.25], ["Pd", -1.61, -1.64, -1.63], ["Pd", -9.71, -12.94, 9.7], ["Pd", -6.5, -9.6, 6.44], ["Pd", -1.69, -8.1, 4.92], ["Ta", -9.76, -19.39, -3.26], ["Ta", -8.16, -17.76, -4.9], ["Ta", -6.52, -16.19, -6.53], ["Ta", -6.52, -19.39, -3.26], ["Ta", -4.91, -17.78, -4.93], ["Ta", -3.21, -16.18, -6.54], ["Ta", -1.59, -17.75, -4.93], ["Ta", -14.57, -14.61, -4.89], ["Ta", -14.54, -17.81, -1.64], ["Ta", -12.93, -16.19, -3.29], ["Ta", -11.32, -14.57, -4.87], ["Ta", -9.75, -12.93, -6.56], ["Ta", -8.11, -11.33, -8.17], ["Ta", -6.48, -9.72, -9.81], ["Ta", -4.82, -8.07, -11.42], ["Ta", -11.4, -17.8, -1.65], ["Ta", -8.14, -14.55, -4.93], ["Ta", -6.5, -12.93, -6.54], ["Ta", -4.84, -11.34, -8.17], ["Ta", -3.24, -9.72, -9.81], ["Ta", -8.12, -17.8, -1.61], ["Ta", -6.48, -16.15, -3.29], ["Ta", -4.84, -14.55, -4.93], ["Ta", -3.19, -12.95, -6.55], ["Ta", -1.6, -11.37, -8.2], ["Ta", -4.87, -17.79, -1.64], ["Ta", -3.22, -16.16, -3.29], ["Ta", -1.58, -14.55, -4.93], ["Ta", -0.02, -16.12, -3.26], ["Ta", -16.19, -9.71, -6.54], ["Ta", -14.6, -8.08, -8.15], ["Ta", -14.57, -11.33, -4.87], ["Ta", -12.99, -9.71, -6.52], ["Ta", -11.39, -8.09, -8.18], ["Ta", -12.96, -12.93, -3.26], ["Ta", -11.32, -11.33, -4.92], ["Ta", -8.1, -8.08, -8.18], ["Ta", -6.45, -6.46, -9.82], ["Ta", -12.96, -16.18, 0.0], ["Ta", -11.38, -14.57, -1.61], ["Ta", -9.74, -12.96, -3.26], ["Ta", -8.12, -11.34, -4.91], ["Ta", -6.45, -9.71, -6.53], ["Ta", -4.86, -8.07, -8.14], ["Ta", -3.23, -6.47, -9.81], ["Ta", -11.35, -17.79, 1.68], ["Ta", -9.77, -16.17, 0.04], ["Ta", -8.09, -14.53, -1.59], ["Ta", -6.49, -12.94, -3.28], ["Ta", -4.82, -11.33, -4.91], ["Ta", -3.2, -9.74, -6.53], ["Ta", -8.13, -17.8, 1.61], ["Ta", -6.5, -16.15, -0.01], ["Ta", -4.84, -14.54, -1.61], ["Ta", -3.2, -12.94, -3.31], ["Ta", -1.59, -11.29, -4.92], ["Ta", -3.25, -16.15, 0.01], ["Ta", -1.62, -14.54, -1.61], ["Ta", 0.0, -16.17, 0.01], ["Ta", -14.56, -8.13, -4.87], ["Ta", -12.98, -6.46, -6.52], ["Ta", -14.59, -11.34, -1.67], ["Ta", -12.96, -9.72, -3.27], ["Ta", -11.38, -8.09, -4.88], ["Ta", -9.72, -6.46, -6.53], ["Ta", -12.97, -12.94, 0.02], ["Ta", -11.35, -11.35, -1.69], ["Ta", -9.73, -9.7, -3.24], ["Ta", -8.08, -8.07, -4.89], ["Ta", -6.47, -6.47, -6.54], ["Ta", -4.81, -4.83, -8.17], ["Ta", -12.98, -16.15, 3.28], ["Ta", -11.39, -14.52, 1.65], ["Ta", -9.77, -12.93, 0.03], ["Ta", -8.12, -11.35, -1.63], ["Ta", -6.46, -9.7, -3.26], ["Ta", -4.83, -8.11, -4.93], ["Ta", -3.22, -6.49, -6.55], ["Ta", -9.78, -16.17, 3.3], ["Ta", -8.1, -14.55, 1.65], ["Ta", -6.49, -12.93, 0.03], ["Ta", -4.81, -11.29, -1.62], ["Ta", -3.19, -9.69, -3.26], ["Ta", -1.55, -8.1, -4.93], ["Ta", -4.85, -14.54, 1.66], ["Ta", -3.21, -12.93, 0.0], ["Ta", -1.58, -11.28, -1.61], ["Ta", -14.56, -11.3, 1.63], ["Ta", -1.62, -14.56, 1.65], ["Ta", 1.61, -14.58, 1.64], ["Ta", -16.19, -6.48, -3.21], ["Ta", -12.94, -6.45, -3.29], ["Ta", -11.34, -8.09, -1.65], ["Ta", -9.73, -6.49, -3.28], ["Ta", -8.08, -4.86, -4.9], ["Ta", -12.96, -12.92, 3.3], ["Ta", -11.41, -11.28, 1.67], ["Ta", -9.75, -9.7, 0.04], ["Ta", -8.08, -8.09, -1.6], ["Ta", -6.46, -6.49, -3.27], ["Ta", -4.88, -4.82, -4.9], ["Ta", -11.36, -14.53, 4.92], ["Ta", -9.75, -12.95, 3.27], ["Ta", -8.13, -11.31, 1.71], ["Ta", -6.47, -9.7, 0.02], ["Ta", -4.83, -8.08, -1.62], ["Ta", -1.63, -4.85, -4.87], ["Ta", -9.76, -16.16, 6.54], ["Ta", -8.1, -14.54, 4.91], ["Ta", -6.5, -12.94, 3.31], ["Ta", -4.87, -11.31, 1.68], ["Ta", -3.21, -9.7, 0.03], ["Ta", -1.61, -8.09, -1.63], ["Ta", -4.88, -14.56, 4.89], ["Ta", -1.62, -11.3, 1.67], ["Ta", 0.02, -9.7, 0.03], ["Ta", -1.64, -14.59, 4.89], ["Ta", 0.0, -12.91, 3.3], ["Ta", 1.62, -11.33, 1.67], ["Ta", -14.59, -4.87, -1.62], ["Ta", -14.54, -8.15, 1.66], ["Ta", -12.98, -6.55, 0.0], ["Ta", -11.36, -4.88, -1.61], ["Ta", -11.38, -8.13, 1.63], ["Ta", -9.76, -6.49, -0.01], ["Ta", -8.07, -4.86, -1.59], ["Ta", -6.45, -3.27, -3.26], ["Ta", -9.76, -9.67, 3.3], ["Ta", -8.12, -8.07, 1.65], ["Ta", -6.47, -6.48, 0.02], ["Ta", -4.83, -4.88, -1.63], ["Ta", -3.24, -3.23, -3.25], ["Ta", -11.35, -14.55, 8.16], ["Ta", -9.69, -12.94, 6.52], ["Ta", -8.08, -11.28, 4.92], ["Ta", -6.5, -9.68, 3.3], ["Ta", -4.86, -8.12, 1.66], ["Ta", -1.63, -4.93, -1.63], ["Ta", -8.12, -14.6, 8.19], ["Ta", -4.9, -11.32, 4.94], ["Ta", -3.27, -9.68, 3.3], ["Ta", -1.58, -8.12, 1.66], ["Ta", 0.0, -6.45, 0.07], ["Ta", -3.27, -12.92, 6.53], ["Ta", -1.64, -11.3, 4.91], ["Ta", 0.03, -9.71, 3.29], ["Ta", 0.01, -12.89, 6.52], ["Ta", 1.65, -11.3, 4.89], ["Ta", -14.57, -4.93, 1.64], ["Ta", -12.98, -6.52, 3.28], ["Ta", -11.38, -4.85, 1.62], ["Ta", -9.72, -3.28, 0.01], ["Ta", -12.94, -9.72, 6.56], ["Ta", -11.32, -8.08, 4.92], ["Ta", -8.1, -4.85, 1.64], ["Ta", -6.47, -3.24, -0.02], ["Ta", -11.27, -11.34, 8.15], ["Ta", -9.68, -9.68, 6.58], ["Ta", -8.19, -8.02, 4.88], ["Ta", -4.88, -4.84, 1.64], ["Ta", -3.24, -3.25, 0.0], ["Ta", -8.04, -11.28, 8.12], ["Ta", -4.9, -8.06, 4.88], ["Ta", -3.24, -6.45, 3.27], ["Ta", -1.64, -4.84, 1.65], ["Ta", 0.02, -3.25, 0.02], ["Ta", -0.01, -6.47, 3.28], ["Ta", -12.97, -3.24, 3.27], ["Ta", -12.94, -6.51, 6.56], ["Ta", -11.36, -4.86, 4.9], ["Ta", -9.73, -3.26, 3.29], ["Ta", -8.11, -1.64, 1.63], ["Ta", -8.15, -4.9, 4.89], ["Ta", -6.51, -3.23, 3.27], ["Ta", -4.86, -1.63, 1.62], ["Ta", -14.55, -20.98, -1.62]]}, "run_times": ["relaxations with the learned potential PET-MAD, and not DFT, 4 runs (200 atoms): 25 to 104 s each on 4 vCPUs (AMD EPYC).", "PBEsol test for moments, in VASP, 3 runs (200 atoms): 1,559 to 2,871 s each on 32 vCPUs (AMD EPYC, Intel Xeon).", "PBEsol relaxation, in VASP, 5 runs (200 atoms): 259 to 5,108 s each on 32 vCPUs (AMD EPYC).", "r²SCAN single point with optical matrix elements, in VASP, 6 runs (200 atoms): 2,380 to 3,719 s each on 32 vCPUs (AMD EPYC, Intel Xeon).", "PBEsol single point with optical matrix elements, in VASP, 6 runs (200 atoms): 925 to 3,242 s each on 32 vCPUs (AMD EPYC, Intel Xeon).", "LDA single point with optical matrix elements, in VASP, 6 runs (200 atoms): 1,363 to 2,871 s each on 32 vCPUs (AMD EPYC, Intel Xeon)."]}